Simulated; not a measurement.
{"formula": "MgZr2Rh2", "space_group": "P4/mbm", "property": "Bader charges", "method": {"name": "r²SCAN, with Bader's analysis of the density", "program": "our DFT code", "known_error": "In our tests on over 100 crystals, our DFT code's and VASP's mean charges of an element differed by 0.01 e in the median, and by about 0.3 e at most, in perchlorates, where our DFT code's match a calculation with all the electrons."}, "notes": ["A Bader charge is not an oxidation state: in a salt it's usually smaller, and in an alloy it also counts how the atoms share the space.", "Our own script averages the atoms' charges, and gives any maximum of the density on a bond between two like atoms of a non-metal or metalloid to those atoms.", "Electrons between the atoms, as in an electride, count as an atom's unless the density has a maximum there."], "structure": {"cell": {"a": 7.641, "c": 3.204}, "sites": [["Mg", "2a", 0, 0, 0], ["Zr", "4h", 0.1596, 0.6596, 0.5], ["Rh", "4g", 0.3617, 0.8617, 0]], "relaxed_in": "r²SCAN", "starting_structure": "a calculated one from the Alexandria database"}, "values": {"mean_charges_e": {"Mg": 1.39, "Zr": 1.49, "Rh": -2.19}, "mean_basin_volumes_Å3": {"Mg": 8.0, "Zr": 14.8, "Rh": 27.9}}, "ground_state": {"method": "r²SCAN", "program": "our DFT code", "energy_above_hull_meV_per_atom": 28, "magnetic_order": "none"}, "run_times": {"this_property": ["Our DFT code, r²SCAN single point with Bader charges (10 atoms, 500 k-points): 24 s on 4 vCPUs (AMD EPYC)."]}}